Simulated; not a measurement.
{"formula": "MgZn2", "space_group": "P6_3/mmc", "property": "surface energy and work function", "of": {"face": "(1 0 -1 0)", "termination": "Mg2Zn, with 2 Zn at 0.74 Å beneath it as cut"}, "method": {"name": "r²SCAN on a slab", "program": "dft", "known_error": "In our r²SCAN tests, work functions were 0.2 eV too low on average and up to 0.7 (37 faces of 16 crystals), and five elements' mean surface energies within 21% of measurement; compounds' are untested."}, "notes": ["The surface stress is rough: in our test on one face of a metal, it went from 0.8 to 1.9 N/m with the mesh and the thickness.", "The cut breaks 37.0 Mg–Zn (3.01 Å), 9.3 Mg–Mg (3.14 Å) and 9.3 Zn–Zn (2.52 Å) bonds per nm², for the two new faces together.", "The slab is bare and stoichiometric. A learned potential (PET-OMat) chose its cut and starting positions, from which r²SCAN relaxed it. A reconstruction may have been missed, and no other thickness was tried."], "values": {"surface_energy_J_per_m2": 0.92, "work_function_eV": 3.99, "tensile_surface_stress_averaged_over_directions_N_per_m": 2.0, "outer_atoms_move_out_from_slab_middle_A": {"Mg": -0.01, "Zn": 0.15}}, "structure": {"cell": {"a": 5.131, "c": 8.426}, "sites": [["Mg", "4f", "1/3", "2/3", 0.0625], ["Zn", "2a", 0, 0, 0], ["Zn", "6h", 0.8307, 0.6614, 0.25]], "relaxed_in": "r²SCAN", "starting_structure": "a calculated one from the Materials Project", "slab": {"atoms": 36, "thickness_A": 13.3, "surface_cell": {"a": 5.13, "b": 8.43, "gamma": 90.0}}}, "ground_state": {"method": "r²SCAN", "program": "dft", "energy_above_hull_meV_per_atom": 0, "magnetic_order": "none"}, "notes_on_the_results": {"notes": ["Another cut of this face gives 1.07 J/m²."]}, "run_times": {"this_property": ["The learned potential PET-OMat, first guess at the structure, which DFT may not use (12 atoms): 9 s on 4 vCPUs (AMD EPYC).", "The learned potential PET-OMat, screening and relaxations of candidate slabs, 3 runs (at most 112 atoms): from 36 s (1 face) to 4.2 min (12 faces) on 16 vCPUs, summing to 5.8 min.", "r²SCAN relaxation in a fixed cell, 8 runs (cell with vacuum, 4 steps): from 19 s (24 atoms, 64 k-points) to 2.4 min (72 atoms, 16 k-points) on 16 vCPUs (AMD EPYC), summing to 10 min.", "r²SCAN single point, 12 runs: from 21 s (24 atoms, 121 k-points, cell with vacuum) to 3.8 min (72 atoms, 36 k-points, cell with vacuum) on 16 vCPUs (AMD EPYC), summing to 16 min.", "r²SCAN single point (12 atoms, 968 k-points): 24 s on 4 vCPUs (AMD EPYC).", "Together these used 8.6 vCPU-hours.", "These runs were for 8 cuts of its faces together."]}}